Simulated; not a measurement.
{"formula": "RbLaMgBr6", "space_group": "P-31c", "property": "Bader charges", "method": {"name": "r²SCAN+rVV10, with Bader's analysis of the density", "program": "our DFT code", "known_error": "In our tests on over 100 crystals, our DFT code's and VASP's mean charges of an element differed by 0.01 e in the median, and by about 0.3 e at most, in perchlorates, where our DFT code's match a calculation with all the electrons."}, "notes": ["A Bader charge is not an oxidation state: in a salt it's usually smaller, and in an alloy it also counts how the atoms share the space.", "Our own script averages the atoms' charges, and gives any maximum of the density on a bond between two like atoms of a non-metal or metalloid to those atoms.", "The remaining notes are on the crystal's structure and ground state.", "The gap of a halide in r²SCAN+rVV10 is typically 25 to 35% too narrow, by our tests."], "values": {"mean_charges_e": {"Rb": 0.86, "La": 2.03, "Mg": 1.72, "Br": -0.77}, "mean_basin_volumes_Å3": {"Rb": 29.5, "La": 21.9, "Mg": 6.0, "Br": 43.7}}, "structure": {"cell": {"a": 7.336, "c": 14.213}, "sites": [["Rb", "2b", 0, 0, 0], ["La", "2c", "1/3", "2/3", 0.25], ["Mg", "2d", "2/3", "1/3", 0.25], ["Br", "12i", 0.0266, 0.3863, 0.6374]], "relaxed_in": "r²SCAN+rVV10", "starting_structure": "a calculated one from the Alexandria database"}, "ground_state": {"method": "r²SCAN+rVV10", "program": "our DFT code", "energy_above_hull_meV_per_atom": 73, "magnetic_order": "none"}, "notes_on_the_results": {"notes": ["The basins leave out 4% of the cell, where the density is under 0.001 electrons per bohr³."]}, "run_times": {"this_property": ["Our DFT code, r²SCAN+rVV10 single point with Bader charges (18 atoms, 75 k-points): 9 s on 16 vCPUs (AMD EPYC)."]}}